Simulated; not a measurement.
{"formula": "La2CuGaS5", "space_group": "Cmc2_1", "property": "spontaneous polarisation and its reversal", "method": {"name": "r²SCAN, by the Berry phase along a path from a relaxed non-polar structure, at 0 K", "program": "The DFT code, with our own scripts for that structure, the path, the branch and the barrier", "known_error": "In our tests on 22 ferroelectric phases, the polarisation at 0 K was typically 28% from the one measured at finite temperature and usually too high, by half or more in all five with barriers under 5 meV per atom. At worst it was 6.6 times the measured one in SrBi₂Ta₂O₉ and 3.5 times in Sn₂P₂S₆, or 1.9 and 2.3 times other published values, which we took up only after seeing those misses. No measurement tests the barrier or the field."}, "notes": ["The polarisation is the change from the reference, a non-polar structure halfway to the reversed crystal, on the one branch that the Berry phase follows over 7 points of a path from there to the crystal, which are interpolated and not relaxed. It is the charge that this route carries, and one that moves other atoms, or turns whole molecules, can give another size or the opposite sign.", "The reference was relaxed with its symmetry held, and is given with its own axes, origin and order of sites.", "The ideal field comes from the path's steepest slope of the energy against the polarisation, with the whole crystal turning over at once. Real crystals switch at far lower fields, by moving the walls between domains, if they don't break down first.", "References were sought only in the crystal's primitive cell. An antipolar order that needs a larger cell wasn't tried, and could lie far lower, even below the crystal.", "The remaining notes are on the crystal's structure and ground state.", "r²SCAN puts Cu's and Ag's filled d levels too high, so such a compound's gap is typically 0.6 to 1.1 eV too narrow, and can close."], "caution": "Some of these results are doubtful; see the notes after them.", "structure": {"cell": {"a": 3.929, "b": 17.292, "c": 11.519}, "sites": [["La", "4a", 0, 0.1158, 0], ["La", "4a", 0, 0.1342, 0.3825], ["Cu", "4a", 0, 0.2435, 0.604], ["Ga", "4a", 0, 0.4281, 0.2326], ["S", "4a", 0, 0.0441, 0.6299], ["S", "4a", 0, 0.2918, 0.0264], ["S", "4a", 0, 0.3173, 0.3365], ["S", "4a", 0, 0.3592, 0.6878], ["S", "4a", 0, 0.4977, 0.9007]], "relaxed_in": "r²SCAN", "starting_structure": "a calculated one from the Alexandria database"}, "values": {"spontaneous_polarisation_μC_per_cm2": 32.3, "switching_barrier_upper_bound_meV_per_atom": 60.2, "polar_well_depth_upper_bound_meV_per_atom": 54.4, "ideal_switching_field_upper_bound_MV_per_cm": 35.5, "its_components_along_the_axes_μC_per_cm2": {"c": 32.3}, "quanta_between_branches_μC_per_cm2": {"c": 47.2}, "shifts_along_the_polarisation_Å": {"La1": 0.27, "La2": 0.3, "Cu": -0.72, "Ga": 0.76, "S1": -0.42, "S2": 0.12, "S3": 0.23, "S4": 0.25, "S5": -0.18}, "reference_band_gap_eV": 1.03, "reference_energy_above_the_crystal_meV_per_atom": 54.4, "reference_structure": {"space_group": "Cmcm", "cell": {"a": 3.922, "b": 17.145, "c": 11.342}, "sites": [["La", "8f", 0, 0.3849, 0.0599], ["Cu", "4c", 0, 0.7359, 0.25], ["Ga", "4c", 0, 0.1059, 0.25], ["S", "4a", 0, 0, 0], ["S", "4c", 0, 0.5338, 0.25], ["S", "4c", 0, 0.864, 0.25], ["S", "8f", 0, 0.1965, 0.0997]]}}, "ground_state": {"method": "r²SCAN", "program": "dft", "energy_above_hull_meV_per_atom": 49, "magnetic_order": "none"}, "notes_on_the_results": {"notes": ["The shifts of the crystal's sites run from the reference to the crystal, and are measured from the mean of the S atoms. The largest shift in any direction is 0.96 Å, of Ga.", "The path has a hump, 61% of the way from the crystal to the reference. It may be far smaller or absent on a better path, and another route could be easier. Without the hump, the barrier would be the reference's own height.", "The path has a gap at every point that was calculated.", "The search went on to far references, which take a large shear, or a shift of over 1.2 Å for some atom or 0.56 Å as a root mean square. Their paths' values are printed only for comparison, since a real crystal may well not switch by so long a route.", "A far one, in space group P2_1/c, lies 273 meV per atom above the crystal. Its unrelaxed path's barrier is 273 meV per atom, and it carries 14.8 μC/cm²."]}, "run_times": {"this_property": ["r²SCAN relaxation (18 atoms, 24 k-points, 10 steps): 52 s on 4 vCPUs (AMD EPYC).", "r²SCAN relaxation, 2 runs (18 atoms): 11 s (48 k-points, 2 steps) and 20 s (24 k-points, 11 steps) on 16 vCPUs (AMD EPYC).", "r²SCAN single point (18 atoms, 120 k-points): 25 s on 4 vCPUs (AMD EPYC).", "r²SCAN single point (18 atoms, 108 k-points): 12 s on 16 vCPUs (AMD EPYC).", "r²SCAN single point with band energies, 3 runs (18 atoms): from 12 s (24 k-points, bands at 48 k-points) to 26 s (36 k-points, bands at 88 k-points) on 16 vCPUs (AMD EPYC), summing to 54 s.", "r²SCAN single point with band energies, 4 runs (18 atoms): from 16 s (24 k-points, bands at 13 k-points) to 25 s (36 k-points, bands at 10 k-points) on 4 vCPUs (AMD EPYC), summing to 76 s.", "r²SCAN single point with Berry-phase polarisation, 17 runs (18 atoms, 147 k-points): 11 to 27 s each on 16 vCPUs (AMD EPYC), summing to 5.3 min.", "Together these used 2.0 vCPU-hours."]}}